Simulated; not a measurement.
{"material": "amorphous Si₅₀Al₄₀Ge₁₀ oxide", "nominal_atomic_percent": {"Al": 14.29, "Ge": 3.57, "O": 64.29, "Si": 17.86}, "how_its_cells_were_made": "The learned potential PET-MAD-S 1.6 cooled 6 melts of about 98 atoms (starting temperature 4000 to 4300 K) at 88 to 96 K/ps, with its pressure corrected to DFT's, to 45% of their starting temperature, and then to 300 K in a few ps. VASP, in r²SCAN+rVV10 without spin, then relaxed each glass's atoms and volume at 0 K. Springs kept the hot anions from pairing. So fast a quench leaves more disorder than a real glass has, and the composition may really crystallise or unmix.", "cell": "Number 1 of 6. One cell's values scatter about the glass's.", "atoms_in_the_cell": {"Al": 14, "Ge": 4, "O": 65, "Si": 18}, "structure": {"method": "A learned potential's quench, last relaxed in r²SCAN+rVV10 by our DFT code.", "cubic_cell_side_angstrom": 11.122, "positions_angstrom": {"Al": [[8.77, 5.02, 7.11], [0.02, 6.27, 7.0], [8.6, 1.09, 10.28], [3.13, 5.37, 6.53], [5.83, 6.62, 8.02], [3.78, 3.66, 0.55], [8.73, 6.51, 9.25], [4.71, 4.02, 8.4], [5.63, 2.09, 5.97], [8.04, 0.04, 5.11], [2.12, 0.89, 4.09], [2.98, 1.91, 9.79], [2.84, 7.64, 8.91], [3.11, 7.94, 1.92]], "Ge": [[1.44, 3.35, 7.59], [6.77, 4.71, 10.54], [2.07, 8.43, 6.12], [11.07, 0.73, 6.41]], "O": [[7.71, 1.08, 8.73], [2.17, 8.91, 0.88], [0.61, 11.09, 7.91], [8.0, 0.45, 3.38], [5.79, 2.77, 7.62], [6.07, 8.02, 7.04], [0.28, 2.49, 6.7], [4.1, 3.25, 9.88], [6.03, 5.16, 3.34], [0.43, 6.35, 1.03], [2.88, 7.17, 7.15], [4.09, 3.65, 2.53], [1.81, 6.57, 9.77], [0.47, 7.83, 6.39], [8.96, 8.6, 0.77], [8.22, 5.6, 10.68], [3.12, 5.05, 4.84], [2.49, 4.78, 0.47], [3.67, 0.14, 4.45], [8.58, 5.17, 3.78], [0.51, 2.36, 0.72], [4.3, 7.21, 0.86], [9.99, 5.54, 5.79], [3.13, 0.64, 8.66], [5.64, 4.22, 0.8], [4.14, 9.38, 2.61], [8.28, 3.4, 7.28], [7.13, 3.21, 9.78], [0.01, 8.86, 10.58], [3.18, 3.52, 7.38], [10.0, 5.77, 8.23], [7.02, 7.09, 4.78], [0.22, 4.88, 3.38], [3.01, 1.93, 0.47], [9.44, 0.61, 6.02], [0.13, 4.59, 10.37], [6.67, 0.86, 5.78], [2.16, 6.85, 2.86], [9.81, 2.36, 9.94], [4.55, 7.74, 9.32], [2.28, 2.6, 4.24], [5.56, 5.36, 9.45], [2.17, 9.34, 9.33], [7.88, 9.46, 5.48], [5.37, 9.18, 4.86], [4.73, 5.42, 7.25], [6.74, 2.67, 2.67], [2.76, 9.8, 6.95], [1.01, 0.16, 5.2], [9.0, 8.18, 9.31], [2.76, 8.7, 4.57], [1.36, 2.68, 9.31], [10.56, 7.09, 3.5], [1.67, 0.57, 2.44], [6.68, 9.18, 1.98], [4.82, 3.07, 4.88], [7.58, 6.8, 2.11], [9.36, 10.68, 10.28], [1.39, 0.08, 10.95], [6.64, 7.74, 10.92], [4.89, 9.67, 0.12], [7.56, 6.03, 7.93], [1.33, 5.08, 7.13], [7.86, 1.25, 0.75], [5.66, 0.44, 1.97]], "Si": [[1.38, 9.58, 10.84], [9.55, 9.15, 10.46], [7.2, 1.14, 2.19], [6.64, 8.48, 5.62], [0.03, 2.99, 10.42], [1.27, 5.61, 10.97], [10.08, 5.63, 4.13], [3.48, 3.62, 4.18], [7.35, 2.54, 8.29], [4.01, 9.73, 4.27], [7.52, 8.08, 1.16], [7.3, 6.14, 3.54], [0.67, 6.34, 2.63], [2.13, 10.62, 8.18], [5.05, 8.06, 10.85], [5.36, 10.04, 1.64], [1.6, 1.2, 1.02], [5.75, 3.87, 2.45]]}}, "density": {"method": "The volume that VASP's r²SCAN+rVV10 gave after the learned potential's quench.", "known_error": "It was 4% from the measured density (root mean square) in 45 oxide glasses and dense films.", "g_per_cm3": 2.67}, "thermal_conductivity": {"method": "Calculated by the harmonic theory of Allen and Feldman, in r²SCAN+rVV10 without spin, by our plane-wave PAW DFT code. That relaxed the cell's atoms again at its volume, to 0.003 eV/Å, and found its force constants by perturbation theory, at 500 eV and Γ. They were interpolated to 4×4×4 wavevectors, with the long-ranged forces of the Born charges. A mode's diffusivity sums its couplings to the others by the heat flux, and we gave that sum's delta function a Gaussian's standard deviation of 1.4 meV, which is four spacings of the lower half of the modes. The modes have Bose–Einstein statistics, and the structure is frozen at every temperature. Anharmonicity, the long free paths of sound waves, any electrons' heat and a film's interfaces are left out.", "known_error": "It usually reads low, and it failed its check on films. For about 55 bulk oxide glasses at room temperature, it gave a median 0.8 of the measured value, and 0.65 to 1.1 for eight in ten. About a quarter of those were measured as diffusivities, which we multiplied by our own heat capacities. For 19 oxide and nitride films the median was 0.8 too, but that range was 0.5 to 1.6, and it predicted the changes between one laboratory's films no better than assuming none. In–Zn and In–Ga–Zn oxides read 0.45 to 0.75, and no oxide of Hf or Zr could be checked. Other temperatures are nearly unchecked, and the cold values can be much lower still, as Si₃N₄'s was at 100 K.", "at_300_k_w_per_m_k": 0.877, "along_x_y_and_z_at_300_k_w_per_m_k": [0.906, 0.854, 0.871], "by_temperature_w_per_m_k": {"100 K": 0.429, "150 K": 0.605, "200 K": 0.727, "250 K": 0.813, "300 K": 0.877, "400 K": 0.962, "500 K": 1.01, "600 K": 1.05}}, "dielectric_response": {"method": "Perturbation theory in r²SCAN+rVV10 by our DFT code, on a shifted 2×2×2 mesh, with the ions' part from the harmonic modes at Γ. One soft mode can dominate that part in a cell.", "known_error": "These weren't themselves checked against measurements. In 356 oxide cells both constants were a median 2% above those of a method in VASP, whose static constant erred by about 25% against measured oxides. That one was 1.6 to 1.8 times too high for five of nine films with much La or Zr, and only 0.4 to 0.6 of the four highest measured constants, those of Nb₂O₅, SrTa₂O₆, LaLuO₃ and a bismuth borate.", "electronic_dielectric_constant": 2.41, "static_dielectric_constant": 5.18, "mean_born_charges_e": {"Al": 2.72, "Ge": 3.13, "O": -1.65, "Si": 3.15}}, "run_times": ["r²SCAN+rVV10 relaxation, perturbation theory with a field and Allen–Feldman sums in our DFT code (101 atoms): 411 s on 16 vCPUs (AMD EPYC)."]}